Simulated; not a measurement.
{"formula": "Mn2NbGa", "space_group": "Fm-3m", "property": "Bader charges", "method": {"name": "r²SCAN, with Bader's analysis of the density", "program": "our DFT code", "known_error": "In our tests on over 100 crystals, our DFT code's and VASP's mean charges of an element differed by 0.01 e in the median, and by about 0.3 e at most, in perchlorates, where our DFT code's match a calculation with all the electrons."}, "notes": ["A Bader charge is not an oxidation state: in a salt it's usually smaller, and in an alloy it also counts how the atoms share the space.", "Our own script averages the atoms' charges, and gives any maximum of the density on a bond between two like atoms of a non-metal or metalloid to those atoms.", "Electrons between the atoms, as in an electride, count as an atom's unless the density has a maximum there.", "The remaining notes are on the crystal's structure and ground state.", "r²SCAN can give a metal moments that are too large, or that the real one lacks, and can choose the wrong order.", "r²SCAN's large moments on Mn made several metals' volumes over 5% too large in our tests."], "structure": {"cell": {"a": 6.211}, "sites": [["Mn", "8c", 0.25, 0.25, 0.25], ["Nb", "4a", 0, 0, 0], ["Ga", "4b", 0.5, 0.5, 0.5]], "relaxed_in": "r²SCAN", "starting_structure": "a calculated one from the Materials Project"}, "values": {"mean_charges_e": {"Mn": 0.09, "Nb": 0.4, "Ga": -0.57}, "mean_basin_volumes_Å3": {"Mn": 13.3, "Nb": 16.6, "Ga": 16.6}}, "ground_state": {"method": "r²SCAN", "program": "our DFT code", "energy_above_hull_meV_per_atom": 51, "magnetic_order": "ferrimagnetic"}, "run_times": {"this_property": ["Our DFT code, r²SCAN single point with Bader charges (4 atoms, 15×15×15 k-mesh, spin-polarised): 22 s on 4 vCPUs (AMD EPYC)."]}}